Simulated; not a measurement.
{"formula": "RuZn2Al", "space_group": "Immm", "property": "relaxed structure and formation energy", "method": {"name": "r²SCAN", "program": "dft", "known_error": "On alloys and other crystals with few anions or none in our tests, it missed measured formation enthalpies by 0.05 eV per atom and volumes by 1.5% on average. Its competing phases and elements may have used any of our builds. Put on one zero, their energies agreed within 0.13 meV per atom in nine of ten, but about one magnetic run in fifty ended in another state."}, "notes": ["A learned potential took the relaxation's first steps, and DFT finished it. No distortion of lower symmetry was looked for, except any that an order of spins or orbitals brings, so the crystal may be unstable against one.", "The hull is built from a list of measured and predicted phases of these elements, in the same method. Most of those were relaxed by a learned potential and then loosely by DFT, which in a few left the potential's cell as it was.", "In our tests the cohesive energies of 22 transition metals missed by 0.4 eV per atom on average, and a compound carries its elements' errors in proportion.", "The states at the Fermi level are averaged over about 0.1 eV.", "The formation energy is relative to hcp Ru, hcp Zn and fcc Al.", "Our list of phases has no other structure of this formula, so none was compared."], "structure": {"cell": {"a": 3.19, "b": 3.951, "c": 8.571}, "sites": [["Ru", "2a", 0, 0, 0], ["Zn", "4j", 0.5, 0, 0.247], ["Al", "2c", 0.5, 0.5, 0]], "relaxed_in": "r²SCAN", "before_relaxation": {"source": "a calculated one from the Alexandria database", "space_group": "Immm", "cell": {"a": 3.23, "b": 3.984, "c": 8.687}, "sites": [["Ru", "2a", 0, 0, 0], ["Zn", "4j", 0.5, 0, 0.2469], ["Al", "2c", 0.5, 0.5, 0]]}}, "values": {"formation_energy_eV_per_atom": -0.358, "energy_above_hull_meV_per_atom": 56, "cohesive_energy_eV_per_atom": 3.57, "band_gap_eV": 0.0, "states_at_fermi_level_per_eV_per_atom": 0.15, "unenhanced_sommerfeld_coefficient_mJ_per_K2_per_mol_of_atoms": 0.36, "density_g_per_cm3": 7.96, "volume_Å3_per_atom": 13.5, "magnetic_order": "none", "dimensions_of_bonding": 3, "is_polar": false, "nearest_neighbours_Å": {"Ru–Al": 2.54, "Zn–Zn": 2.54}, "neighbours": {"Ru": "4 Al at 2.54 Å, 8 Zn (4 at 2.65 and 4 at 2.93 Å) and 2 Ru at 3.19 Å", "Zn": "4 Zn at 2.54 Å, 4 Ru (2 at 2.65 and 2 at 2.93 Å) and 4 Al (2 at 2.69 and 2 at 2.90 Å)", "Al": "4 Ru at 2.54 Å and 8 Zn (4 at 2.69 and 4 at 2.90 Å)"}, "shortest_distances_of_other_pairs_Å": {"Al–Al": 3.19}, "lowest_mixture_of_other_formulas": [{"formula": "RuZn6", "space_group": "Fm-3m", "share_of_atoms": 0.557, "formation_energy_eV_per_atom": -0.162, "structure_is_from": "OQMD"}, {"formula": "Ru5ZnAl6", "space_group": "Immm", "share_of_atoms": 0.273, "formation_energy_eV_per_atom": -0.709, "structure_is_from": "Alexandria"}, {"formula": "RuAl2", "space_group": "Fddd", "share_of_atoms": 0.171, "formation_energy_eV_per_atom": -0.769, "structure_is_from": "the Materials Project"}], "energy_above_that_mixture_meV_per_atom": 56}, "notes_on_the_results": {"notes": ["No lower state came from starting with parallel spins."]}, "run_times": {"relaxation_and_ground_state": ["The learned potential PET-MAD, first guess at the structure, which DFT may not use (4 atoms): 14 s on 4 vCPUs (AMD EPYC).", "r²SCAN single point, 4 runs (4 atoms): from 5 s (576 k-points, light settings) to 8 s (576 k-points, spin-polarised, light settings) on 4 vCPUs (AMD EPYC), summing to 28 s.", "r²SCAN relaxation (4 atoms, 768 k-points, 7 steps): 13 s on 4 vCPUs (AMD EPYC).", "r²SCAN relaxation (4 atoms, 3,840 k-points, 6 steps): 18 s on 16 vCPUs (AMD EPYC).", "r²SCAN single point with band energies (4 atoms, 864 k-points, bands at 598 k-points): 10 s on 4 vCPUs (AMD EPYC).", "Together these used 9.1 vCPU-minutes."]}}